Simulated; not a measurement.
{"fragment": "SiCl2OCH3", "formula": "SiCH3OCl2", "face": "HfSi(210)", "about": "Part of a network of reactions for the thermal atomic layer deposition of HfSi on itself. The slab was cut from the crystal at rev-vdW-DF2's lattice (a = 6.878, b = 3.778, c = 5.234 Å), and is 6.0 Å thick, with its lowest 42% of atoms held and Si outermost. In rev-vdW-DF2 it had the lowest surface energy of 39 endings of 9 low-index faces that aren't polar, each in its smallest cell, at chemical potentials midway between those of the film's equilibria with its two neighbouring solids. In rev-vdW-DF2's tests of this slab with Cl, CO and an adatom, a finer k-mesh than the energies' moved an energy of adsorption by up to 0.004 eV (0.2%), a wider cell (where the site was the same) by 0.009 eV (0.5%), and more held layers by 0.07 eV (4.1%), where the percentages are of those energies' mean size.", "method": "Plane-wave PAW DFT. rev-vdW-DF2 made the structures and vibrations, from starts that learned potentials proposed, and r²SCAN+rVV10, optB88-vdW and RPBE are single points on those structures. optB88-vdW is close kin to rev-vdW-DF2, so their agreement shows little, and RPBE has no dispersion, so it binds large fragments too weakly. A star marks what is adsorbed. Each fragment is alone in its cell on a clean face, where a film that grows is crowded and rough. Energies are electronic, with no zero-point energy unless they say so. The slab is Hf24Si24, with its lowest 20 atoms held, in a cell of 1.07 nm² by 25 Å, with a dipole correction. Its k-mesh is 2×2 shifted for structures and 3×3 for energies, which are extrapolated from a Gaussian smearing of 0.2 eV. Each energy had a search for lower electronic states. rev-vdW-DF2's also tested for a magnet, and the other methods have spin only where it found one. Free molecules and solids were relaxed in rev-vdW-DF2 too, in cells and meshes of their own, and each method has one cutoff for them and the slab. Atoms count as bonded within 1.22 times the sum of their covalent radii plus 0.1 Å, and hollows of different stacking aren't told apart. Wavenumbers are with the slab held still, so by the reduced mass the stretch of a bond to one of its atoms is too low, by up to about half where that atom is much the lighter.", "search": "The learned potential PET-MAD relaxed 112 starts, which were made by docking it at random sites. It then tried 96 changes to the lowest. Another learned potential relaxed 144 more starts. DFT relaxed 5 of the proposed structures.", "known_errors": ["Against 9 binding energies of H, O and small molecules on Ru, Rh and Ir, derived from measurements, the mean absolute error was 0.33 eV (29% of the mean size) in rev-vdW-DF2, 0.49 (43%) in r²SCAN+rVV10, 0.33 (29%) in optB88-vdW and 0.29 (25%) in RPBE. In rev-vdW-DF2, all of them were too strong. RPBE's error is mostly that of NH₃ and two alkanes, which it binds too weakly or not at all. In rev-vdW-DF2, 7 differences between them of over 0.2 eV (0.61 on average) were 25% off, and 100% had the right sign. So rev-vdW-DF2 missed our pass mark (0.2 eV and 25%, with differences under 50% off and 85% right in sign). Trends between faces are barely tested. No measured case had a halogen, a precursor or a large ligand, or was on Mo or a compound.", "A random 75 early fragments were searched again, about three times as hard and from another seed. In rev-vdW-DF2 that found a state over 0.1 eV lower (3% of a mean formation energy) in 6 of them, by at most 0.8 eV. The larger ones among them had had about 50 to 65 starts on PET-MAD, where later ones have 112."], "first_starts_that_became_something_else_on_PET-MAD": {"SiClOCH3* + Cl*": 15, "SiOCH3* + 2 Cl*": 6}, "formation_energy_eV": {"reaction": "CH4(g) + H2O(g) + SiH4(g) + 2 HCl(g) → SiCl2OCH3* + 4.5 H2(g)", "rev-vdW-DF2": -3.35, "r²SCAN+rVV10": -3.32, "optB88-vdW": -3.52, "RPBE": -1.68, "range": "1.84 eV, 62% of their mean size (0.20 eV without RPBE)", "signs": "agree"}, "in_rev-vdW-DF2": {"bonded": "O to 1 Hf; Si to 2 Hf; Cl to 1 Hf", "bonds_to_the_slab_Å": {"O5–Hf(s)": [2.26], "Si6–Hf(s)": [2.62, 3.19], "Cl8–Hf(s)": [2.7]}, "own_bonds_Å": {"C1–H2": 1.1, "C1–H3": 1.1, "C1–H4": 1.1, "C1–O5": 1.45, "O5–Si6": 1.76, "Si6–Cl7": 2.11, "Si6–Cl8": 2.33}, "bader_charge_e": -0.79, "bader_charges_e": {"C1": 0.43, "H2": 0.03, "H3": 0.05, "H4": 0.03, "O5": -1.36, "Si6": 1.46, "Cl7": -0.74, "Cl8": -0.71}, "work_function_eV": {"clean": 4.4, "with_it": 4.49}, "d_band_centre_of_the_bonded_atoms_when_clean_eV": 1.4, "largest_move_of_a_slab_atom_Å": 0.22, "wavenumbers_cm-1": "57 61 77 97 109 115 157 165 185 200 242 295 409 497 539 966 1128 1154 1414 1433 1439 2942 3025 3047", "poses_and_their_eV_above_it_on_the_structures_mesh": [["O to 1 Hf; Si to 2 Hf; Cl to 1 Hf", 0.0], ["Si to 1 Hf; Cl to 1 Hf (×2)", 0.14], ["Si to 1 Hf; Cl to 1 Hf (×2)", 0.18]], "structure_Å": "C1 0.00 0.00 2.91; H2 -0.78 0.78 2.93; H3 0.58 0.03 3.84; H4 -0.46 -0.99 2.77; O5 0.88 0.27 1.79; Si6 2.54 -0.30 1.62; Cl7 3.36 0.40 3.43; Cl8 2.29 -2.53 2.26; Hf(s) 0.37 1.13 -0.23; Hf(s) 3.36 -0.17 -0.87; Hf(s) 2.70 -3.41 -0.26"}, "run_times": ["a search for a fragment's poses with the learned potential PET-MAD (56 atoms): 423 s on 16 vCPUs (Intel Xeon).", "relaxations with a learned potential, and not DFT (56 atoms): 7 s on one shared H100.", "rev-vdW-DF2 relaxation of a slab, 6 runs (48 to 56 atoms): 69 to 428 s each on 16 vCPUs (AMD EPYC, Intel Xeon).", "rev-vdW-DF2 single point on a slab, with a search for lower electronic states, 3 runs (48 to 56 atoms): 46 to 212 s each on 16 vCPUs (AMD EPYC).", "r²SCAN+rVV10 single point on a slab, with a search for lower electronic states, 2 runs (48 to 56 atoms): 94 to 288 s each on 16 vCPUs (AMD EPYC, Intel Xeon).", "optB88-vdW single point on a slab, with a search for lower electronic states, 2 runs (48 to 56 atoms): 55 to 69 s each on 16 vCPUs (Intel Xeon).", "RPBE single point on a slab, with a search for lower electronic states, 2 runs (48 to 56 atoms): 33 to 39 s each on 16 vCPUs (AMD EPYC).", "rev-vdW-DF2 force constants of an adsorbate by finite differences in the DFT code, 2 runs (56 atoms): 396 to 784 s each on 16 vCPUs (AMD EPYC, Intel Xeon)."]}